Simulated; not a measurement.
{"formula": "K2Li2US4", "space_group": "C2/m", "property": "relaxed structure and formation energy", "method": {"name": "r²SCAN", "program": "dft", "known_error": "On compounds of Pa to Cm in our tests, with or without rVV10, it missed over 50 measured formation enthalpies by 0.07 to 0.08 eV per atom and 147 volumes by 2.2% on average. Its competing phases and elements may have used any of our builds. Put on one zero, their energies agreed within 0.13 meV per atom in nine of ten, but about one magnetic run in fifty ended in another state."}, "notes": ["A learned potential took the relaxation's first steps, and DFT finished it. No distortion of lower symmetry was looked for, except any that an order of spins or orbitals brings, so the crystal may be unstable against one.", "In our tests the cohesive energies of Th to Cm missed by up to 1 eV per atom.", "A label such as S1 counts that element's sites, in the structure's order.", "The formation energy is relative to bcc K, bcc Li, α-U and orthorhombic S₈.", "A partly filled 5f shell has several states in r²SCAN, and a calculation can end in one that is up to 0.1 eV per atom above the lowest, with another gap and another ranking of the magnetic orders.", "The moments on uranium are the spins alone, without the orbital moment, which opposes the spin and is usually as large or larger. The real moments on uranium, and their order, may be quite different, or they may vanish.", "Uranium has no stable isotope, so this crystal is radioactive.", "r²SCAN can choose the wrong magnetic order, or give one to a crystal that really has none."], "caution": "Some of these results are doubtful; see the notes after them.", "structure": {"cell": {"a": 14.751, "b": 4.098, "c": 7.465, "beta": 110.52}, "sites": [["K", "4i", 0.1377, 0, 0.5625], ["Li", "4i", 0.3173, 0, 0.0111], ["U", "2a", 0, 0, 0], ["S", "4i", 0.1955, 0, 0.1685], ["S", "4i", 0.4828, 0, 0.2314]], "relaxed_in": "r²SCAN", "before_relaxation": {"source": "a calculated one from the Alexandria database", "space_group": "C2/m", "cell": {"a": 14.798, "b": 4.079, "c": 7.515, "beta": 110.29}, "sites": [["K", "4i", 0.1381, 0, 0.5624], ["Li", "4i", 0.3177, 0, 0.0124], ["U", "2a", 0, 0, 0], ["S", "4i", 0.1945, 0, 0.1677], ["S", "4i", 0.4832, 0, 0.2292]]}}, "values": {"formation_energy_eV_per_atom": -1.677, "cohesive_energy_eV_per_atom": 4.14, "band_gap_eV": 0.78, "gap_is_direct": false, "least_direct_gap_eV": 0.93, "density_g_per_cm3": 3.6, "volume_Å3_per_atom": 23.48, "magnetic_order": "ferromagnetic", "kind_of_order_is_decided_in_this_method": false, "net_moment_μB_per_formula_unit": 2.0, "dimensions_of_bonding": 3, "is_polar": false, "nearest_neighbours_Å": {"Li–S": 2.42, "U–S": 2.71, "K–S": 3.29}, "neighbours": {"K": "7 S at 3.29 to 3.41 Å", "Li": "4 S (3 at 2.42 and 1 at 2.47 Å) [LiS₄ tetrahedron, angles 104 to 116°]", "U": "6 S (2 at 2.71 and 4 at 2.75 Å) [US₆ octahedron, angles 84 to 96°]", "S1": "3 Li (2 at 2.42 and 1 at 2.47 Å), 1 U at 2.71 Å and 3 K (2 at 3.29 and 1 at 3.34 Å)", "S2": "1 Li at 2.42 Å, 2 U at 2.75 Å and 4 K (2 at 3.40 and 2 at 3.41 Å)"}, "shortest_distances_of_other_pairs_Å": {"Li–Li": 2.82, "Li–U": 3.41, "K–Li": 3.47, "K–K": 3.83, "K–U": 3.97}}, "notes_on_the_results": {"notes": ["Another state ties with parallel spins, which are shown by convention.", "Through its 4 S, Li shares edges with 2 Li and 2 U, and corners with 2 Li (Li–S–Li 116°) and 1 U. Through its 6 S, U shares edges with 4 Li and 2 U, and corners with 2 Li. That count leaves out K.", "No energy above the hull was calculated in this method.", "The magnetic order is undecided, since the lowest states are too close to rank with confidence.", "The band gap is indirect, from Γ to a point near k = (0.98, 0.44, −0.04). Both edges of the gap belong to the majority spin. The least direct gap within one spin lies at a point near k = (0.03, 0.53, 0.02). r²SCAN puts the filled 5f levels of uranium too high and the empty ones too low, so the real gap may be much wider than r²SCAN's. Here k is in the reciprocal axes of the conventional cell.", "The gap can differ in other magnetic orders that lie close in energy.", "The ground state has less symmetry than the structure that is given, so an edge may lie at only some of the k-points that this structure makes equivalent.", "The f electrons can settle in several states here, and a plain start needn't reach the lowest. So after a first relaxation and search of the magnetic orders, the DFT code searched for it, on coarse settings and with no symmetry imposed. The r²SCAN structure and order were then found again, starting from that search's orbitals, which have less symmetry than the structure that is given, as the final ones may. A lower state may still exist, as in a larger cell. Each search of the orbitals was also tried with a negligible U, of 10⁻⁶ eV, which can change where it ends. The crystal isn't compared with competing phases, since their orbitals weren't searched in that way. The ground state wasn't run with spin–orbit coupling."]}, "run_times": {"relaxation_and_ground_state": ["The learned potential PET-OMat, first guess at the structure, which DFT may not use (9 atoms): 11 s on 4 vCPUs (AMD EPYC).", "r²SCAN single point, 3 runs (9 atoms): from 10 s (96 k-points, light settings) to 31 s (48 k-points, spin-polarised) on 4 vCPUs (Intel Xeon), summing to 61 s.", "r²SCAN single point, 11 runs (spin-polarised): from 8 s (9 atoms, 160 k-points, light settings) to 25 s (18 atoms, 48 k-points, light settings) on 16 vCPUs, summing to 2.4 min.", "r²SCAN relaxation, 3 runs (spin-polarised): from 90 s (9 atoms, 96 k-points, 7 steps) to 7.7 min (36 atoms, 50 k-points, 2 steps) on 16 vCPUs, summing to 16 min.", "r²SCAN relaxation, 2 runs (9 atoms, spin-polarised): 6.4 min (200 k-points, 2 steps) and 12 min (96 k-points, 8 steps) on 4 vCPUs (Intel Xeon).", "r²SCAN search for the lowest filling of the orbitals, 6 runs (spin-polarised, light settings): from 13 s (9 atoms, 16 k-points) to 77 s (18 atoms, 8 k-points) on 4 vCPUs (Intel Xeon), summing to 3.0 min.", "r²SCAN single point, 18 runs: from 17 s (9 atoms, 96 k-points, light settings) to 18 min (18 atoms, 48 k-points, spin-polarised) on 4 vCPUs (Intel Xeon), summing to 77 min.", "r²SCAN single point with band energies, 2 runs (9 atoms, 200 k-points, spin-polarised): 5.5 min (bands at 60 k-points) and 6.8 min (bands at 301 k-points) on 4 vCPUs (Intel Xeon).", "Together these used 12 vCPU-hours."]}}